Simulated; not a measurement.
{"formula": "Tl2CdI2Cl2", "space_group": "I4/mmm", "property": "effective masses", "method": {"name": "r²SCAN+rVV10 without spin–orbit coupling or phonons, as the bare bands' conductivity masses, averaged over each edge's carriers at 300 K", "program": "The DFT code and BoltzTraP2 26.3.1", "known_error": "Without spin–orbit coupling, masses in compounds of Tl, Pb, Bi, Po or At can be far off, and in our tests on two lead chalcogenides were about four times the measured ones or more."}, "notes": ["A carrier's mass is the harmonic mean over directions.", "The distance to the next band is the least at one k-point, among the states within 0.1 eV of the edge.", "Spin–orbit coupling on its heavy atoms can change the masses markedly.", "Coordinates of k are in the reciprocal axes of the conventional cell.", "The remaining notes are on the crystal's structure and ground state.", "Without spin–orbit coupling, the gap in r²SCAN+rVV10 of a halide of Tl or Pb is typically about 10% too narrow.", "With spin–orbit coupling a gap in r²SCAN+rVV10 is usually too narrow, so it needn't be nearer the real one than the gap without."], "values": {"electron_mass_mₑ": 0.34, "electron_masses_by_direction_mₑ": {"in the ab plane": 0.42, "along c": 0.25}, "electron_density_of_states_mass_mₑ": 0.35, "effective_density_of_conduction_states_at_300_K_per_cm3": 5.1e+18, "conduction_bottom_at": "Γ", "distance_to_the_next_conduction_band_eV": 1.81, "hole_mass_mₑ": 1.4, "hole_masses_by_direction_mₑ": {"in the ab plane": 0.97, "along c": 12}, "hole_density_of_states_mass_mₑ": 4.9, "effective_density_of_valence_states_at_300_K_per_cm3": 2.7e+20, "valence_top_at": "near k = (0.44, 0, 0)", "distance_to_the_next_valence_band_eV": 0.01}, "structure": {"cell": {"a": 5.161, "c": 17.365}, "sites": [["Tl", "4e", 0, 0, 0.3692], ["Cd", "2a", 0, 0, 0], ["I", "4e", 0, 0, 0.17], ["Cl", "4c", 0, 0.5, 0]], "relaxed_in": "r²SCAN+rVV10", "starting_structure": "a calculated one from the Alexandria database"}, "ground_state": {"method": "r²SCAN+rVV10", "program": "dft", "energy_above_hull_meV_per_atom": 15, "magnetic_order": "none"}, "run_times": {"this_property": ["r²SCAN+rVV10 single point with band energies (7 atoms, 75 k-points, bands at 30 k-points): 20 s on 4 vCPUs (Intel Xeon).", "r²SCAN+rVV10 single point with band energies, 5 runs (7 atoms, 75 k-points): from 7 s (bands at 190 k-points) to 18 s (bands at 260 k-points) on 16 vCPUs, summing to 54 s.", "BoltzTraP2, band interpolation and Boltzmann transport (7 atoms, 6 bands, 707 irreducible k-points): 17 s on 4 vCPUs (AMD EPYC).", "Together these used 17 vCPU-minutes."]}}